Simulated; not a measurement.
{"formula": "Sc2Ni3Si", "space_group": "P6_3/mmc", "property": "electric field gradients and quadrupole couplings", "method": {"name": "r²SCAN", "program": "our DFT code", "known_error": "In our tests on 74 crystals, 83 quadrupole couplings of various elements lay typically 10% from the measured ones, and within 25% four times in five, though small ones can be far off."}, "notes": ["The gradients are for atoms at rest. Vzz is the tensor's principal value of largest size. A coupling is the size of eQVzz/h, for the isotope's tabulated quadrupole moment Q (Stone, IAEA, INDC(NDS)-0833, 2021).", "The gradient at Ni is less sure than the known error says. In our repeats of gradients over 0.3 × 10²¹ V/m² that passed our other checks, our DFT code's and VASP's sizes differed by over a quarter at 17 of 48 sites of Ni and 12 of 44 of Ir, against 4% of all others."], "caution": "Some of these results are doubtful; see the notes after them.", "structure": {"cell": {"a": 4.967, "c": 7.649}, "sites": [["Sc", "4f", "1/3", "2/3", 0.0594], ["Ni", "6h", 0.8322, 0.6644, 0.25], ["Si", "2a", 0, 0, 0]], "relaxed_in": "r²SCAN", "starting_structure": "a calculated one from the Materials Cloud three-dimensional crystals database, as copied in the data set Massive Atomic Diversity"}, "values": {"sites": {"Sc": {"Vzz_1e21_V_per_m2": -0.04}, "Ni": {"Vzz_1e21_V_per_m2": -1.5, "asymmetry": 0.56, "isotope": "61Ni", "quadrupole_coupling_size_MHz": 5.89, "highest_NQR_line_MHz": 3.1}, "Si": {"Vzz_1e21_V_per_m2": -0.57, "asymmetry": 0.0}}}, "ground_state": {"method": "r²SCAN", "program": "our DFT code", "energy_above_hull_meV_per_atom": 0, "magnetic_order": "none"}, "notes_on_the_results": {"notes": ["At Sc, a coarser mesh of k-points changes the gradient by 36%.", "At Ni and Si, a coarser mesh of k-points may change the gradient by up to a quarter, or by 0.04 × 10²¹ V/m² where it is small.", "At Sc the asymmetry comes out as 0.00, with Vzz along c (towards a neighbouring Sc), and 45Sc's coupling and highest NQR line as 0.208 and 0.045 MHz. Only Vzz is given as a value, and it shows only that the gradient is near zero, since in a metal so small a one may be mostly the k-mesh's noise."]}, "run_times": {"this_property": ["Our DFT code, r²SCAN single point with electric field gradients (12 atoms, 1,521 k-points): 7 s on 16 vCPUs (AMD EPYC).", "Our DFT code, r²SCAN single point with electric field gradients (12 atoms, 700 k-points): 16 s on 4 vCPUs (AMD EPYC).", "Together these used 2.9 vCPU-minutes."]}}